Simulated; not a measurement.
{"formula": "MnNi2Cu", "space_group": "P4/mmm", "property": "plasma frequency and Fermi velocity", "method": {"name": "r²SCAN", "program": "The DFT code and BoltzTraP2 26.3.1", "known_error": "In our tests on 28 metals, its plasma frequencies missed the measured ones by 13% in the median and were mostly too high, most of all in the magnets Fe and FeSn, at 1.7 and 2.6 times the measured."}, "notes": ["BoltzTraP2 interpolated the bands from 1734 irreducible k-points. The sums over the Fermi surface are at 300 K, without spin–orbit coupling. The plasma frequency is Drude's, unscreened. All electrons are taken to have one mean free path λ, which isn't calculated. Correlations that make electrons heavier are left out.", "These are the figures of the magnetic order that is given, and can change much with that order.", "The remaining notes are on the crystal's structure and ground state.", "r²SCAN can give a metal moments that are too large, or that the real one lacks, and can choose the wrong order."], "caution": "The crystal's structure or ground state is in some doubt; see the notes after the results.", "structure": {"cell": {"a": 2.899, "c": 5.495}, "sites": [["Mn", "1a", 0, 0, 0], ["Ni", "2h", 0.5, 0.5, 0.2567], ["Cu", "1b", 0, 0, 0.5]], "relaxed_in": "r²SCAN", "starting_structure": "a calculated one from the Alexandria database"}, "values": {"plasma_frequency_eV": 5.58, "rms_fermi_velocity_1e5_m_per_s": 5.48, "resistivity_times_mean_free_path_1e-16_ohm_m2": 10.2, "lowest_plasma_frequency_eV": 5.38, "highest_plasma_frequency_eV": 5.68, "resistivity_times_mean_free_path_along_best_axis_1e-16_ohm_m2": 9.81, "resistivity_times_mean_free_path_along_worst_axis_1e-16_ohm_m2": 11.2, "spin_polarisation_of_current_percent": 61}, "ground_state": {"method": "r²SCAN", "program": "dft", "energy_above_hull_meV_per_atom": 68, "magnetic_order": "ferromagnetic"}, "notes_on_the_results": {"notes": ["The plasma frequency is 5.68 eV in the ab plane and 5.38 along c, with a root mean square of 5.58.", "The resistivity times λ is 9.81 × 10⁻¹⁶ Ω m² in the ab plane and 11.2 along c, with a harmonic mean of 10.2.", "The mean plasma frequency is 5.00 eV for the majority spin and 2.47 eV for the minority spin, which add in squares. In these sums the two spins have 0.15 and 0.30 states per eV and atom, with root-mean-square velocities of 8.46 and 2.98 × 10⁵ m/s. With one relaxation time, the current's spin polarisation is 61%, in favour of the majority spin.", "The remaining notes are on the crystal's structure and ground state.", "The crystal's relaxation moved far from the starting structure.", "The crystal's relaxation began in space group Pmmm with 4 atoms in the primitive cell, and ended within 0.03 Å of the higher symmetry of space group P4/mmm.", "Another structure of this formula, one from Alexandria in space group P4/mmm too but with its atoms arranged differently, lies 27 meV per atom below the crystal."]}, "run_times": {"this_property": ["r²SCAN single point with band energies, 7 runs (4 atoms, 4,560 k-points, spin-polarised): from 11 s to 34 s (both of those: bands at 578 k-points) on 16 vCPUs, summing to 2.8 min.", "BoltzTraP2, band interpolation and Boltzmann transport, 3 runs (4 atoms, 9 bands): from 14 s (252 irreducible k-points) to 44 s (1,734 irreducible k-points) on 4 vCPUs (AMD EPYC), summing to 76 s.", "Together these used 50 vCPU-minutes."]}}